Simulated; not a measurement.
{"formula": "VRh2Ir", "space_group": "Ama2", "property": "electric field gradients and quadrupole couplings", "method": {"name": "r²SCAN", "program": "dft", "known_error": "These runs use's own PAW data, which differ from the ground state's."}, "notes": ["The gradients are for atoms at rest. Vzz is the tensor's principal value of largest size. A coupling is the size of eQVzz/h, for the isotope's tabulated quadrupole moment Q (Stone, IAEA, INDC(NDS)-0833, 2021). A site's number counts its element's sites in the structure's order.", "Spin–orbit coupling is left out, which can move the gradients at and beside Ir. In our tests it moved some heavy elements' by next to nothing, and Bi's in Bi₂Se₃ by over half."], "caution": "Some of these results are doubtful; see the notes after them.", "structure": {"cell": {"a": 4.297, "b": 9.327, "c": 5.402}, "sites": [["V", "4b", 0.25, 0.1658, 0], ["Rh", "4b", 0.25, 0.1674, 0.5012], ["Rh", "4b", 0.25, 0.4164, 0.2509], ["Ir", "4b", 0.25, 0.4159, 0.7492]], "relaxed_in": "r²SCAN", "starting_structure": "a calculated one from the Open Quantum Materials Database"}, "values": {"sites": {"V": {"Vzz_1e21_V_per_m2": 1.76, "asymmetry": 0.87, "isotope": "51V", "quadrupole_coupling_size_MHz": 2.21, "highest_NQR_line_MHz": 0.434}, "Rh1": {"Vzz_1e21_V_per_m2": 3.0, "asymmetry": 0.74}, "Rh2": {"Vzz_1e21_V_per_m2": 2.93, "asymmetry": 0.48}, "Ir": {"Vzz_1e21_V_per_m2": -8.71, "asymmetry": 0.56, "Vzz_axis": "along a", "isotope": "191Ir", "quadrupole_coupling_size_MHz": 172, "highest_NQR_line_MHz": 90.3}}}, "ground_state": {"method": "r²SCAN", "program": "dft", "energy_above_hull_meV_per_atom": 0, "magnetic_order": "none"}, "notes_on_the_results": {"notes": ["By Löwdin's projections in the DFT code, Ir's d orbitals hold 7.87 electrons, and dxy + dx²−y² − (dxz + dyz)/2 − dz² is +0.02, with z along the axis of Vzz. These counts move charge from anions to cations, so they compare only between sites with like neighbours, and to about 0.03 electron. A positive imbalance makes Vzz more positive, but uneven p orbitals, which aren't counted, often outweigh it.", "The gradient at Ir is less sure than the known error says.", "At V, Rh1 and Rh2, a coarser mesh of k-points may change the gradient by up to a quarter, or by 0.04 × 10²¹ V/m² where it is small.", "Where the asymmetry is near 1, Vzz's sign and axis say little."]}, "run_times": {"this_property": ["r²SCAN single point with electric field gradients (8 atoms, 3,510 k-points): 3.0 min on 4 vCPUs (Intel Xeon).", "r²SCAN single point with electric field gradients on a coarser k-mesh as a check (8 atoms, 1,872 k-points): 3.1 min on 4 vCPUs (Intel Xeon).", "r²SCAN single point (8 atoms, 864 k-points): 47 s on 4 vCPUs (AMD EPYC).", "Together these used 28 vCPU-minutes."]}}